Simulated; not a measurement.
{"formula": "YRuSi2", "space_group": "P2_1/m", "property": "electric field gradients and quadrupole couplings", "method": {"name": "r²SCAN", "program": "dft", "known_error": "In our tests on 74 crystals, 83 quadrupole couplings of various elements lay typically 10% from the measured ones, and within 25% four times in five, though small ones can be far off."}, "notes": ["The gradients are for atoms at rest. Vzz is the tensor's principal value of largest size. A coupling is the size of eQVzz/h, for the isotope's tabulated quadrupole moment Q (Stone, IAEA, INDC(NDS)-0833, 2021). A site's number counts its element's sites in the structure's order."], "caution": "Some of these results are doubtful; see the notes after them.", "values": {"sites": {"Y": {"Vzz_1e21_V_per_m2": 1.36, "asymmetry": 0.43}, "Ru": {"Vzz_1e21_V_per_m2": -3.49, "asymmetry": 0.54, "Vzz_axis": "at 61° to its shortest bond (to Si)", "isotope": "101Ru", "quadrupole_coupling_size_MHz": 38.8, "highest_NQR_line_MHz": 11.1}, "Si1": {"Vzz_1e21_V_per_m2": -2.83, "asymmetry": 0.77}, "Si2": {"Vzz_1e21_V_per_m2": -2.63, "asymmetry": 0.53}}}, "structure": {"cell": {"a": 4.412, "b": 4.004, "c": 8.159, "beta": 101.67}, "sites": [["Y", "2e", 0.0834, 0.25, 0.2017], ["Ru", "2e", 0.3832, 0.25, 0.6148], ["Si", "2e", 0.4663, 0.25, 0.909], ["Si", "2e", 0.8354, 0.25, 0.5093]], "relaxed_in": "r²SCAN", "starting_structure": "a calculated one, made by putting other elements into a structure from the Materials Project or the Crystallography Open Database and relaxing it with the learned potential PET-OMat"}, "ground_state": {"method": "r²SCAN", "program": "dft", "energy_above_hull_meV_per_atom": 0, "magnetic_order": "none"}, "notes_on_the_results": {"notes": ["By Löwdin's projections, Ru's d orbitals hold 7.60 electrons, and dxy + dx²−y² − (dxz + dyz)/2 − dz² is +0.02, with z along the axis of Vzz. These counts move charge from anions to cations, so they compare only between sites with like neighbours, and to about 0.03 electron. A positive imbalance makes Vzz more positive, but uneven p orbitals, which aren't counted, often outweigh it.", "At Y, Si1 and Si2, a coarser mesh of k-points may change the gradient by up to a quarter, or by 0.04 × 10²¹ V/m² where it is small."]}, "run_times": {"this_property": ["r²SCAN single point with electric field gradients, 2 runs (8 atoms): 15 s (2,660 k-points) and 15 s (1,440 k-points) on 16 vCPUs (AMD EPYC).", "r²SCAN single point (8 atoms, 600 k-points): 11 s on 16 vCPUs (AMD EPYC).", "Together these used 11 vCPU-minutes."]}}